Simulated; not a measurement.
{"formula": "Na2AgF4", "space_group": "P2_1/c", "property": "electric field gradients and quadrupole couplings", "method": {"name": "r²SCAN", "program": "dft", "known_error": "In our tests on 74 crystals, none a known magnet or with a U, 83 quadrupole couplings lay typically 10% from the measured ones, but small ones can be far off, and in four salts with nearly degenerate d orbitals Fe's Mössbauer splittings were mostly 1.6 to 3 times too large."}, "notes": ["The gradients are for atoms at rest. Vzz is the tensor's principal value of largest size. A coupling is the size of eQVzz/h, for the isotope's tabulated quadrupole moment Q (Stone, IAEA, INDC(NDS)-0833, 2021). A site's number counts its element's sites in the structure's order.", "The gradients are those of the magnetic state, whose order, uneven filling of the orbitals or slight distortion can give a site a gradient or an asymmetry that the structure's symmetry forbids. Where it makes a site's atoms differ, the largest is given. An NQR line leaves out the hyperfine field of that order, which would split it.", "The remaining notes are on the crystal's structure and ground state.", "r²SCAN can choose the wrong magnetic order, or give one to a crystal that really has none."], "caution": "Some of these results are doubtful; see the notes after them.", "values": {"sites": {"Na": {"Vzz_1e21_V_per_m2": 0.53, "asymmetry": 0.91, "Vzz_axis": "at 65° to its shortest bond (to F)", "isotope": "23Na", "quadrupole_coupling_size_MHz": 1.34, "highest_NQR_line_MHz": 0.758}, "Ag": {"Vzz_1e21_V_per_m2": -7.08, "asymmetry": 0.17}, "F1": {"Vzz_1e21_V_per_m2": 10.5, "asymmetry": 0.04}, "F2": {"Vzz_1e21_V_per_m2": 10.3, "asymmetry": 0.19}}}, "structure": {"cell": {"a": 3.305, "b": 10.306, "c": 6.121, "beta": 114.6}, "sites": [["Na", "4e", 0.257, 0.1496, 0.5343], ["Ag", "2a", 0, 0, 0], ["F", "4e", 0.0243, 0.6716, 0.6857], ["F", "4e", 0.4277, 0.5607, 0.2053]], "relaxed_in": "r²SCAN", "starting_structure": "a calculated one from the Materials Project"}, "ground_state": {"method": "r²SCAN", "program": "dft", "energy_above_hull_meV_per_atom": 0, "magnetic_order": "antiferromagnetic"}, "notes_on_the_results": {"notes": ["Where the asymmetry is near 1, Vzz's sign and axis say little.", "The remaining notes are on the crystal's structure and ground state.", "Without a U, the gap in r²SCAN of a compound with moments on an open d shell can be several times too narrow."]}, "run_times": {"this_property": ["r²SCAN single point with electric field gradients (28 atoms, 108 k-points, spin-polarised): 20 s on 16 vCPUs (AMD EPYC)."]}}